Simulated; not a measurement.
{"formula": "ScFe4Al", "space_group": "F-43m", "property": "relaxed structure and formation energy", "method": {"name": "r²SCAN", "program": "dft", "known_error": "On magnetic metals in our tests, it missed measured formation enthalpies by 0.08 eV per atom and volumes by 2% on average. Its competing phases and elements may have used any of our builds. Put on one zero, their energies agreed within 0.13 meV per atom in nine of ten, but about one magnetic run in fifty ended in another state."}, "notes": ["A learned potential took the relaxation's first steps, and DFT finished it. No distortion of lower symmetry was looked for, except any that an order of spins or orbitals brings, so the crystal may be unstable against one.", "The hull is built from a list of measured and predicted phases of these elements, in the same method. Most of those were relaxed by a learned potential and then loosely by DFT, which in a few left the potential's cell as it was.", "In our tests the cohesive energies of 22 transition metals missed by 0.4 eV per atom on average, and a compound carries its elements' errors in proportion.", "The states at the Fermi level are averaged over about 0.1 eV.", "The formation energy is relative to hcp Sc (ferromagnetic in r²SCAN, unlike the real metal; the moments lower that metal by about 40 meV per Sc atom), ferromagnetic bcc Fe and fcc Al.", "Our list of phases has no other structure of this formula, so none was compared.", "r²SCAN puts the magnetic metals Cr, Fe and Co too low in energy beside many of their compounds, so one that has been made can seem unstable, most of all where that element is among its competing phases. In our tests, the formation energies of CoSb, Co₂P, Zr₂Co, HfCo₂, FeGe, FeSi and Cr₃Si lay about 0.1 to 0.2 eV per atom above measured ones, but those of Pt's alloys with Cr or Fe (CrPt₃, FePt, FePt₃ and Fe₃Pt) lay about as far below.", "r²SCAN can give a metal moments that are too large, or that the real one lacks, and can choose the wrong order."], "values": {"formation_energy_eV_per_atom": -0.135, "energy_above_hull_meV_per_atom": 68, "cohesive_energy_eV_per_atom": 4.52, "band_gap_eV": 0.0, "states_at_fermi_level_per_eV_per_atom": 1.08, "unenhanced_sommerfeld_coefficient_mJ_per_K2_per_mol_of_atoms": 2.56, "density_g_per_cm3": 5.95, "volume_Å3_per_atom": 13.74, "magnetic_order": "ferromagnetic", "kind_of_order_is_decided_in_this_method": true, "net_moment_μB_per_formula_unit": 8.49, "dimensions_of_bonding": 3, "is_polar": false, "nearest_neighbours_Å": {"Fe–Fe": 2.44, "Fe–Al": 2.86, "Sc–Fe": 2.86}, "neighbours": {"Sc": "12 Fe at 2.86 Å and 4 Al at 2.99 Å", "Fe": "6 Fe at 2.44 Å, 3 Sc at 2.86 Å and 3 Al at 2.86 Å [icosahedron]", "Al": "12 Fe at 2.86 Å and 4 Sc at 2.99 Å"}, "lowest_mixture_of_other_formulas": [{"formula": "Fe5Al", "space_group": "C2/m", "share_of_atoms": 0.5, "formation_energy_eV_per_atom": -0.138, "structure_is_by_analogy": true}, {"formula": "ScFe2", "space_group": "Fd-3m", "share_of_atoms": 0.286, "formation_energy_eV_per_atom": -0.164, "structure_is_from": "the Materials Project"}, {"formula": "Sc6Fe5Al7", "space_group": "P6_3/mcm", "share_of_atoms": 0.214, "formation_energy_eV_per_atom": -0.405, "structure_is_by_analogy": true}], "energy_above_that_mixture_meV_per_atom": 68}, "structure": {"cell": {"a": 6.909}, "sites": [["Sc", "4a", 0, 0, 0], ["Fe", "16e", 0.6251, 0.6251, 0.6251], ["Al", "4c", 0.25, 0.25, 0.25]], "relaxed_in": "r²SCAN", "before_relaxation": {"source": "a calculated one from the Alexandria database", "space_group": "F-43m", "cell": {"a": 6.812}, "sites": [["Sc", "4a", 0, 0, 0], ["Fe", "16e", 0.6241, 0.6241, 0.6241], ["Al", "4c", 0.25, 0.25, 0.25]]}}, "notes_on_the_results": {"notes": ["The relaxed crystal is itself among the listed phases, one from Alexandria."]}, "run_times": {"relaxation_and_ground_state": ["The learned potential PET-OMat, first guess at the structure, which DFT may not use (6 atoms): 13 s on 4 vCPUs (AMD EPYC).", "r²SCAN single point, 2 runs (6 atoms, spin-polarised): 6 s (5×5×5 k-mesh) and 13 s (8×8×8 k-mesh, light settings) on 4 vCPUs (AMD EPYC).", "r²SCAN relaxation (6 atoms, 8×8×8 k-mesh, spin-polarised, 6 steps): 19 s on 4 vCPUs (AMD EPYC).", "r²SCAN relaxation, 4 runs (spin-polarised): from 15 s (12 atoms, 256 k-points, 6 steps) to 19 s (12 atoms, 256 k-points, 7 steps) on 16 vCPUs (AMD EPYC), summing to 67 s.", "r²SCAN single point, 9 runs: from 5 s (6 atoms, 8×8×8 k-mesh, light settings) to 30 s (12 atoms, 256 k-points, spin-polarised, light settings) on 4 vCPUs (AMD EPYC), summing to 2.4 min.", "r²SCAN single point (12 atoms, 500 k-points, spin-polarised): 13 s on 16 vCPUs (AMD EPYC).", "r²SCAN single point with band energies (6 atoms, 10×10×10 k-mesh, bands at 108 k-points, spin-polarised): 22 s on 4 vCPUs (AMD EPYC).", "Together these used 36 vCPU-minutes."]}}